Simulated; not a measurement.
{"property": "XPS core-level shifts at a defect", "host": "bixbyite Y₂O₃", "formula": "Y2O3", "space_group": "Ia-3", "defect": "F on a site of O next to a vacancy of Y", "symbol": "F_O–v_Y(-2)", "charge": -2, "series": ["Core-level shifts of F in bixbyite Y₂O₃", "Core-level shifts of the host's atoms around a guest on a site of O next to a vacancy of Y in bixbyite Y₂O₃"], "method": "Every value is calculated by DFT, and not measured, in the plane-wave PAW program VASP 6.6.1. The cell has 160 sites, on a lattice from r²SCAN in our DFT code, with one mean-value k-point, a cutoff of 410 eV and the PAW files F, O and Y_sv. The start is the lowest state of this charge in an earlier search of many sites, shapes and spins, in r²SCAN and HSE06. Its relaxation is in the meta-GGA r²SCAN, as a closed shell. That state's bonds, charges and core levels are used to choose at most three atoms, within 5.5 Å of the defect. On that structure, r²SCAN, the screened hybrid HSE06 and the GGA PBEsol give each one's binding energy as the difference of two total energies (ΔSCF), without and with a whole core hole. Its electron leaves the cell, the valence electrons relax, and the atoms and the other core electrons are held. The hole has no spin, and there is no spin–orbit coupling. Such an energy holds a constant of the PAW file, so only its shift is given, from a reference in the same supercell. Our own code aligns each cell with the perfect one by its far atoms' core levels, and takes out the potential of a charged defect's images, as Kumagai and Oba's point charges (Phys. Rev. B 89, 195205) in the crystal's calculated static permittivity. Bader charges are from critic2, with the smooth valence density summed in the whole density's basins, so they can differ from all-electron ones. The warm-ups start from neutral atoms' density, which in a charged cell draws a harmless warning from VASP's mixer (BRMIX).", "definitions": "A positive shift is to a higher binding energy. It's that between two peaks of one sample, with one Fermi level, in the limit of few defects. A defect that moves the Fermi level also moves all the peaks together, which isn't counted. A charged defect's own potential is counted, with no screening by free carriers or by a nearby defect of the other sign. The initial-state part is from the Kohn–Sham core level in the ground state, and the screening part is the rest, which is negative where the electrons screen the hole better than at the reference. The final state is the one that an SCF with a closed shell reached, and there are no satellites, widths or intensities. Few atoms lie beside a dilute defect, so a shift doesn't show that its peak could be seen. A small v is a vacancy.", "lab_check": "This method missed its lab check, whose mark was a mean miss of 25%. On 36 shifts of a host's atom with one or two known bonds changed, r²SCAN's mean miss was 0.63 eV, or 56% of the measured shifts' mean size (59% in HSE06 and 52% in PBEsol). Of the 34 that were measured at 0.3 eV or more, it gave 33 the right sign and 1 almost no shift, but it gave the smaller shift of Si–H in silicon the wrong sign. All are lines of O, C, Si, Ge or As, so no metal's line was checked, and none was measured at a lone defect in a bulk crystal. They are of the same bond at a surface, at an interface or in a film, where its strain, screening and charge differ. Our shift was too large in 13 of the 14 where our defect was charged (mostly O–H), and too small in 15 of the 22 where it was neutral. On 6 shifts between two forms of a guest, mostly in heavily doped or implanted samples, r²SCAN's mean miss was 2.55 eV (89%), with every sign right. Most of that miss is from two shifts in SiO₂ between forms of opposite charge, which it made about 2.5 times too large.", "known_error": "In our tests in r²SCAN, a cell about twice as large moved 35 shifts at 16 charged defects by a mean 0.02 eV (1.5% of their mean size) and at most 0.08, and 12 shifts at 6 neutral ones by a mean 0.04 eV (6%) and at most 0.15, at a deep defect in silicon. A cutoff of 600 eV with harder PAW files for the light elements moved 20 shifts by a mean 0.01 eV (0.7%). Like atoms' core levels in the perfect cells differ by up to 0.04 eV, and mostly by under 0.01, so a shift of under 0.1 eV means little. Searching 61 defects again, with three times the random moves, found a lower state at 7 of their 183 stable charges (4%).", "lines": [{"line": "F 1s", "atom": "F1", "which": "the defect's own F", "neighbours_in_r²SCAN": "3 Y at 2.26 to 2.40 Å and 2 O at 2.79 to 2.81 Å", "Bader_charge_in_r²SCAN_e": -0.84, "against": "the line of F_O(+1) in the same crystal", "shift_eV": {"r²SCAN": -1.39, "HSE06": -1.41, "PBEsol": -1.32}, "agreement_between_methods": "The three methods agree on the sign. They span 0.09 eV, or 7% of their mean size.", "parts_in_r²SCAN_eV": {"initial_state": -1.47, "screening": 0.08}, "alignment_and_images_included_in_r²SCAN_eV": -0.79, "reference_sites_in_r²SCAN": [{"neighbours": "4 Y at 2.35 to 2.48 Å and 5 O at 2.87 to 3.02 Å", "Bader_charge_e": -0.86}]}, {"line": "Y 3d", "atom": "Y4", "which": "the Y whose bonds the defect changes most, or one of several such, which is on or near a site of its own, 2.4 Å from the nearest part of the defect", "neighbours_in_r²SCAN": "5 O at 2.12 to 2.36 Å and 1 F at 2.40 Å", "Bader_charge_in_r²SCAN_e": 2.19, "against": "the line of Y on the same kind of site in the perfect crystal", "shift_eV": {"r²SCAN": -0.44, "HSE06": -0.44, "PBEsol": -0.43}, "shift_from_the_mean_line_of_all_its_sites_eV": {"r²SCAN": -0.47, "HSE06": -0.46, "PBEsol": -0.46}, "agreement_between_methods": "The three methods agree on the sign. They span 0.01 eV, or 2% of their mean size.", "parts_in_r²SCAN_eV": {"initial_state": -0.47, "screening": 0.03}, "alignment_and_images_included_in_r²SCAN_eV": -0.54, "reference_sites_in_r²SCAN": [{"share": 0.25, "neighbours": "6 O at 2.28 Å", "Bader_charge_e": 2.21, "shift_from_the_mean_eV": 0.08}, {"is_this_atom's": true, "share": 0.75, "neighbours": "6 O at 2.25 to 2.33 Å", "Bader_charge_e": 2.2, "shift_from_the_mean_eV": -0.03}]}, {"line": "O 1s", "atom": "O9", "which": "the O whose bonds the defect changes most, or one of several such, which is on or near a site of its own, 2.6 Å from the nearest part of the defect", "neighbours_in_r²SCAN": "3 Y at 2.13 to 2.24 Å", "Bader_charge_in_r²SCAN_e": -1.42, "against": "the line of O in the perfect crystal", "shift_eV": {"r²SCAN": -1.28, "HSE06": -1.33, "PBEsol": -1.23}, "agreement_between_methods": "The three methods agree on the sign. They span 0.10 eV, or 8% of their mean size.", "parts_in_r²SCAN_eV": {"initial_state": -1.27, "screening": -0.01}, "alignment_and_images_included_in_r²SCAN_eV": -0.52, "reference_sites_in_r²SCAN": [{"neighbours": "4 Y at 2.25 to 2.33 Å", "Bader_charge_e": -1.47}]}], "structure_in_r²SCAN": {"shape": "One F lies on a 4-fold site of O, with 3 Y at 2.26 to 2.40 Å and 2 O at 2.79 to 2.81 Å. A 6-fold site of Y is empty, 2.53 Å from the F. The empty site of Y is of kind 1 of 2, which has 6 O at 2.28 Å in the perfect crystal.", "largest_force_eV_per_Å": 0.03, "triplet_above_the_closed_shell_at_this_structure_and_k_point_eV": 4.79, "nearest_and_most_shifted_atoms": {"columns": "atom, x, y and z (Å from the defect's middle), Bader charge (e), and initial-state shift (eV; F 1s, O 1s and Y 3d) from its own site in the perfect crystal, or for one of the defect's own atoms from its reference", "rows": ["F1 0.596 -0.844 -0.732 -0.84 -1.47", "Y2 -0.648 -1.848 -2.328 +2.20 -0.18", "Y3 2.093 -1.459 0.847 +2.21 -0.32", "Y4 1.745 0.893 -1.932 +2.19 -0.47", "O5 -2.298 -0.687 1.988 -1.42 -1.25", "O6 0.948 -0.422 2.418 -1.42 -1.13", "O7 1.124 2.360 -0.539 -1.42 -1.14", "O8 -2.119 2.099 -0.996 -1.42 -1.24", "O9 -1.860 2.561 2.263 -1.42 -1.27", "O10 3.312 -0.197 -0.731 -1.47 -0.40", "O11 0.868 -0.550 -3.514 -1.48 -0.37", "O12 -1.621 -2.955 -0.667 -1.47 -0.32", "O13 0.901 -3.134 1.727 -1.46 -0.51", "Y14 -3.198 3.123 0.690 +2.19 -0.82", "Y15 -2.877 0.879 3.334 +2.19 -0.83", "Y16 -0.631 -1.763 3.017 +2.19 -0.78", "Y17 -0.564 3.460 -1.557 +2.19 -0.79"]}, "references": {"F_O(+1)": "One F lies on a 4-fold site of O, with 4 Y at 2.35 to 2.48 Å and 5 O at 2.87 to 3.02 Å."}, "primitive_cell_Å": ["5.3045 5.3045 5.3045", "5.3045 -5.3045 -5.3045", "-5.3045 5.3045 -5.3045"], "supercell_matrix": [[-1, 1, 0], [0, -1, 1], [1, 2, 1]], "nearest_image_Å": 15}, "run_times": ["r²SCAN relaxation in VASP, with core levels and a triplet's single point, 2 runs (159 to 160 atoms): 1,237 to 1,728 s each on 16 vCPUs (AMD EPYC).", "r²SCAN relaxation of the perfect cell in VASP, with core levels and Bader charges (160 atoms): 566 s on 16 vCPUs (AMD EPYC).", "r²SCAN single point in VASP, and its Bader charges in critic2, 3 runs (159 to 160 atoms): 420 to 779 s each on 16 vCPUs (AMD EPYC, Intel Xeon).", "r²SCAN single points without a core hole and with each, in VASP, from a semilocal warm-up, 4 runs (159 to 160 atoms): 897 to 3,636 s each on 16 vCPUs (AMD EPYC).", "HSE06 single point without a core hole, in VASP, from a semilocal warm-up, 3 runs (159 to 160 atoms): 2,955 to 3,844 s each on 16 vCPUs (AMD EPYC).", "HSE06 single point with a core hole, in VASP, from a semilocal warm-up, 7 runs (159 to 160 atoms): 2,745 to 5,540 s each on 16 vCPUs (AMD EPYC, Intel Xeon).", "PBEsol single points without a core hole and with each, in VASP, from a semilocal warm-up, 4 runs (159 to 160 atoms): 494 to 1,552 s each on 16 vCPUs (AMD EPYC).", "PBEsol single point without a core hole, in VASP, from a semilocal warm-up (160 atoms): 256 s on 16 vCPUs (AMD EPYC)."]}